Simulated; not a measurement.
{"formula": "ZnCrN2", "space_group": "I-42d", "property": "plasma frequency and Fermi velocity", "method": {"name": "r²SCAN", "program": "The DFT code and BoltzTraP2 26.3.1", "known_error": "In our tests on 28 metals, its plasma frequencies missed the measured ones by 13% in the median and were mostly too high, most of all in the magnets Fe and FeSn, at 1.7 and 2.6 times the measured."}, "notes": ["BoltzTraP2 interpolated the bands from 528 irreducible k-points. The sums over the Fermi surface are at 300 K, without spin–orbit coupling. The plasma frequency is Drude's, unscreened. All electrons are taken to have one mean free path λ, which isn't calculated. Correlations that make electrons heavier are left out.", "These are the figures of the magnetic order that is given, and can change much with that order.", "The remaining notes are on the crystal's structure and ground state.", "r²SCAN can give a metal moments that are too large, or that the real one lacks, and can choose the wrong order."], "caution": "Some of these results are doubtful; see the notes after them.", "structure": {"cell": {"a": 4.48, "c": 8.92}, "sites": [["Zn", "4a", 0, 0, 0], ["Cr", "4b", 0, 0, 0.5], ["N", "8d", 0.2828, 0.25, 0.125]], "relaxed_in": "r²SCAN", "starting_structure": "a calculated one from the Alexandria database"}, "values": {"plasma_frequency_eV": 0.99, "rms_fermi_velocity_1e5_m_per_s": 1.96, "resistivity_times_mean_free_path_1e-16_ohm_m2": 104, "lowest_plasma_frequency_eV": 0.77, "highest_plasma_frequency_eV": 1.08, "resistivity_times_mean_free_path_along_best_axis_1e-16_ohm_m2": 85.8, "resistivity_times_mean_free_path_along_worst_axis_1e-16_ohm_m2": 181, "spin_polarisation_of_current_percent": 100}, "ground_state": {"method": "r²SCAN", "program": "dft", "energy_above_hull_meV_per_atom": 56, "magnetic_order": "ferromagnetic"}, "notes_on_the_results": {"notes": ["The plasma frequency is 1.08 eV in the ab plane and 0.77 along c, with a root mean square of 0.99.", "The resistivity times λ is 85.8 × 10⁻¹⁶ Ω m² in the ab plane and 181 along c, with a harmonic mean of 104.", "The mean plasma frequency is 0.99 eV for the majority spin and 0.01 eV for the minority spin, which add in squares. In these sums the two spins have 0.11 and 0.00 states per eV and atom. With one relaxation time, the current's spin polarisation is 100%, in favour of the majority spin.", "In this method it has few carriers, whose number rests on a slight overlap of the bands, so these figures are only rough.", "The remaining notes are on the crystal's structure and ground state.", "The ground state's bands, in r²SCAN, touch or overlap only slightly, and that functional can close a real gap."]}, "run_times": {"this_property": ["r²SCAN single point with band energies, 5 runs (8 atoms, 972 k-points, spin-polarised): from 9 s (bands at 89 k-points) to 20 s (bands at 528 k-points) on 16 vCPUs (AMD EPYC), summing to 76 s.", "BoltzTraP2, band interpolation and Boltzmann transport, 3 runs (8 atoms, 6 bands): from 3 s (89 irreducible k-points) to 4 s (528 irreducible k-points) on 4 vCPUs (AMD EPYC), summing to 10 s.", "Together these used 21 vCPU-minutes."]}}